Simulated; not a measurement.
{"formula": "LaAu2Al2", "space_group": "I4/mmm", "property": "orbital make-up of the electronic states", "method": {"name": "r²SCAN, with Löwdin's projections of the states", "program": "our DFT code", "known_error": "In our tests on 61 crystals, our DFT code and VASP agreed within 0.05 eV on a centre and 1 point on a share nine times in ten, but another choice of orbitals often changes a share by 10 to 60% of itself, and typically moves a centre by 0.1 eV, or by 0.3 for an early metal's d and 0.7 for a metal's p."}, "notes": ["Our DFT code projects the states on free atoms' orbitals, made orthogonal by Löwdin's method, and our own script averages over energy, so counts and shares are approximate.", "A shell's centre is the mean energy of the middle 80% of its filled states, over all its element's atoms, and its marks are the means around their 10% and 90% points. Its count includes its share of the bonds, so a formally empty shell has one too.", "Energies are from the Fermi level, and states are counted down to −12 eV, or −17 for La 5d and Al 3p. A shell may have gaps between its marks, so its centre is a mean and needn't be a level. Weight in a distant band can pull a mark far out, and the centre too.", "Densities of states are of both spins, and are converged to about 5%, except beside narrow peaks and in dips. Those at the Fermi level are averaged over about 0.1 eV, so beside a steep edge they take in its tail.", "The rest of the states lies in shells that aren't named, such as most elements' outer s, or in no orbital, as between the atoms. Most metals' empty p shells aren't projected on, so their neighbours' counts and shares take in part of that weight.", "The d shell of La is wide enough to take in part of the neighbours' states, so its weight in the filled states and at the Fermi level can be too high.", "The f shell of La is empty in the free atom, so its count is mixed in from other states, and its weight in the filled states and at the Fermi level depends much on the projection.", "These states are calculated without spin–orbit coupling, which would split Au 5d."], "structure": {"cell": {"a": 4.333, "c": 11.195}, "sites": [["La", "2a", 0, 0, 0], ["Au", "4e", 0, 0, 0.3753], ["Al", "4d", 0, 0.5, 0.25]], "relaxed_in": "r²SCAN", "starting_structure": "a calculated one from the Open Quantum Materials Database"}, "values": {"filled_shells": {"La 5d": {"electrons_per_atom": 2.1, "centre_eV": -2.3, "lower_mark_eV": -6.4, "upper_mark_eV": -0.2}, "La 4f": {"electrons_per_atom": 0.2, "centre_eV": -1.81, "lower_mark_eV": -5.7, "upper_mark_eV": -0.2}, "Au 5d": {"electrons_per_atom": 9.5, "centre_eV": -5.4, "lower_mark_eV": -6.4, "upper_mark_eV": -4.1}, "Al 3p": {"electrons_per_atom": 2.3, "centre_eV": -3.27, "lower_mark_eV": -7.2, "upper_mark_eV": -0.4}}, "states_at_the_fermi_level_per_eV_per_atom": 0.46, "mean_states_per_eV_per_atom_in_ranges_from_the_fermi_level": {"−1.5 to 0 eV": 0.54, "−0.3 to 0 eV": 0.56, "0 to 0.3 eV": 0.43, "0 to 1.5 eV": 0.37}, "shares_at_the_fermi_level_percent": {"Al 3p": 37, "La 5d": 35, "Au 5d": 8, "La 4f": 4, "the rest": 16}, "states_at_the_fermi_level_per_eV_per_atom_of_its_element": {"La 5d": 0.81, "La 4f": 0.09, "Au 5d": 0.094, "Al 3p": 0.42}}, "ground_state": {"method": "r²SCAN", "program": "our DFT code", "energy_above_hull_meV_per_atom": 0, "magnetic_order": "none"}, "notes_on_the_results": {"notes": ["Within 1.5 eV of the Fermi level the density of states, per eV and atom and averaged over about 0.1 eV, is highest (0.67) at −0.60 eV. It stays above half of that from −1.63 to +0.62 eV, which reaches beyond those 1.5 eV. Within 1.5 eV of the Fermi level it is lowest (0.30) at +1.25 eV."]}, "run_times": {"this_property": ["Our DFT code, r²SCAN single point with density of states (5 atoms, 9×9×9 k-mesh, 16×16×16 k-mesh for the density of states): 28 s on 4 vCPUs (AMD EPYC)."]}}